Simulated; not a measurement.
{"defect": "Si in place of Hf", "place": "0.9 Å into the amorphous Hf₀.₅Zr₀.₅O₂ from interface 2, the first interface of SiO₂ with Hf₀.₅Zr₀.₅O₂", "stack": "Hf₀.₅Zr₀.₅O₂/SiO₂ on Si(001)", "series": ["Si on the Hf site of amorphous Hf₀.₅Zr₀.₅O₂ in a stack of Hf₀.₅Zr₀.₅O₂/SiO₂ on Si(001), by its depth at interface 2, the first interface of SiO₂ with Hf₀.₅Zr₀.₅O₂"], "model": "The clean cell has 289 atoms and is 10.9 × 10.9 Å in the plane. It repeats 16 Å of Si, 6 Å of amorphous SiO₂, 10 Å of amorphous Hf₀.₅Zr₀.₅O₂ and 6 Å of amorphous SiO₂, with no vacuum. The cell is a periodic stack of 16 Å of Si(001), at its own r²SCAN lattice in the plane, and 10 Å of amorphous Hf₀.₅Zr₀.₅O₂, of about 7.5 g/cm³, with 6 Å of amorphous SiO₂ between them on each side. The channel's two faces have 24 Si–O and 4 Si–H bonds, and 2 Si–Si between their own atoms. The film has just enough oxygen to close every shell. The learned potentials NEP89 and PET-MAD melted the film and cooled it over about 160 ps, with restraints that kept the faces' chosen bonds, the layers and a small dipole, and kept it from crystallising. It was chosen from several such quenches for a clean gap and a weak field in the channel, in r²SCAN, as HfO₂/SiO₂ on Si(001), whose elements were then changed. r²SCAN made and undid 12 defects in it, to let it settle, and relaxed its atoms and its period. A real interface has many local structures, and this is only one model.", "method": "Plane-wave PAW DFT in our DFT code, with waves that fade out about a cutoff of 510 eV and end at 561, the one k-point (¼, ¼, ¼) and 0.01 eV of Gaussian smearing. The meta-GGA r²SCAN and the screened hybrid HSE06 each relaxed all the atoms, at a fixed lattice. The learned potential PET-MAD, which knows no charge, relaxed 88 starts near this site and proposed 34 forms. Rough neutral single points, and then the relaxed states' orbitals, suggested which charges could be stable with the Fermi level between about -1.6 and 2.7 eV on HSE06's scale below. No charge past ±4 was tried, nor past ±2 in a cell that differs from the clean one only by an O atom or an added H. r²SCAN relaxed the likeliest forms, and some that were built by rule, with the charge 0, −1 or −2. In each charge that it held, it also relaxed any new form among the lowest two that another learned potential found from those forms and 32 or more distortions. That search had two rounds, whose starts and forms are counted together, repeats included. The second had more and other distortions, and handed up to twice as many forms to r²SCAN. HSE06 relaxed the lowest of them and further starts, with the charge 0, −1 or −2. Each charge's lowest state was then solved again, in every functional, with a free spin and a search for lower electronic states. A charge counts only if it stays at the defect. Its periodic images are removed by this study's own solution of Komsa and Pasquarello's model, with a Gaussian charge and a fitted dipole between layers of calculated permittivity, lined up at the far atoms. As a check, HSE06 relaxed each state again in a cell of twice the area, without that search. A layer's band edges are calculated apart, in the same functional on a k-mesh, and lined up by the potential at its inner atoms. They are the bulk material's, and lack a thin layer's confinement, though a monolayer's are those of the lone sheet. A crystal's have r²SCAN's shift from spin–orbit coupling, which nothing else has, and a glass's lie in the tails of its bands. No energy has vibrations or temperature.", "known_errors": "Against 10 measured levels of dangling bonds at Si and SiC under SiO₂, HSE06 was 0.58 eV off on average (28% of the gap). That failed our check, as it did no better between like cases than predicting no change. On Si its +1/0 levels were on average 0.31 eV too low (28%), and its 0/−1 levels 0.13 eV too high (12%). On SiC those of a C adatom over a second-layer C, which may not be the measured centre, were 2.01 eV too high (62%). Against 46 measured levels of main-group defects in bulk crystals, placed in the middle of such stacks' channels, HSE06 gave a value for 43, and was 0.13 eV off on average (7% of the gap). That missed our marks, but beat predicting no change between like cases. Against 24 measured levels of transition metals placed likewise, HSE06 was 0.18 eV off on average (13% of the gap). That passed our check. Against 9 measured levels in insulators, which are less surely assigned, HSE06 gave a value for 7, and was 0.54 eV off on average (8% of the insulator's calculated gap), mostly too low. That missed our marks, but beat predicting no change between like cases. Against 36 measured valence offsets at insulators, HSE06 was 0.73 eV off on average (36% of their size), mostly too low. That missed our marks, but beat predicting no change between like cases. HSE06's isotropic hyperfine couplings were a median of 22% from 9 measured ones. That missed our marks, but beat predicting no change between like cases. This stack's HSE06 barrier for holes from Si into amorphous SiO₂, as a mean over its interfaces, is 0.60 eV (13%) under the median of 4 laboratories' measurements. This stack's HSE06 barrier for electrons from the valence edge of Si into amorphous SiO₂, as a mean over its interfaces, is 0.63 eV (15%) under the median of 2 laboratories' measurements. A 4×4 k-mesh moved r²SCAN's formation energies of seven defects by up to 0.03 eV (about 1%) in a stack on Si that is 12 Å wide, and a Si vacancy's by 0.18 eV (about 5%) in one of 11 Å. The search for forms had one round unless the method says two, and it can miss a lower one, above all in a glass. After one round, a harder search put some charge over 0.1 eV lower in r²SCAN in 18 of 70 random defects, by 0.55 eV on average (19% of those formation energies) and up to 1.3. After two, a third round did so in 8 of 50 others, by 0.47 eV on average (23% of those formation energies) and up to 1.0. A state with fewer than two unpaired electrons had our DFT code's light search for lower electronic states, and its standard one lowered none of 180 such states. In 139 defects, VASP's r²SCAN levels on the same structures differed by 0.02 eV on average (0.8% of the first layer's HSE06 gap).", "notes": ["A cell of twice the area moves HSE06's energy of charge 0 by -0.33 eV, so the values aren't converged to better than that.", "The defect may have further levels in its own layer's wider gap, since a charge whose orbital lies in the bands of Si can't be kept on it here.", "A level within about 1 eV of an edge of amorphous Hf₀.₅Zr₀.₅O₂ may be that of a carrier which the glass traps by itself, beside the defect.", "At a level outside the gap of Si, one of the two charges would in time give its carrier to those bands. It stays at the defect here, since this thin cell's gap is wider or its own atoms hold it."], "conventions": "Edges, levels and orbitals count from each functional's own valence edge of Si, where that layer comes nearest to the defect. A formation energy has the Fermi level there, and exchanges atoms with Si and hcp Hf. A solid element has its r²SCAN structure, a dense k-mesh, and no spin unless it's Cr, Mn, Fe, Co or Ni. A hybrid's energy for a metal is a doubtful zero, as the program often warned there of an unstable state, and its search lowered Co and Ni by 0.1 to 0.3 eV an atom. Atoms keep their numbers in the clean stack. The near atoms' places count from the defect's centre, with z across the layers. Each is at its periodic image nearest that, so a bond may cross the cell's edge. An IAO charge is an atom's charge in our DFT code's intrinsic atomic orbitals. A distortion includes any shift of whole layers against each other, which so small a cell can exaggerate.", "the_site_in_the_clean_stack_in_HSE06": {"atoms": [{"atom": "Hf182", "bonds_angstrom": ["O 1.989", "O 2.007", "O 2.107", "O 2.124", "O 2.164", "O 2.197"], "iao_charge": 1.55}]}, "band_edges_eV": {"HSE06": {"Si": {"valence": 0.0, "conduction": 1.13}, "amorphous SiO₂": {"valence": -3.47, "conduction": 4.0}, "amorphous Hf₀.₅Zr₀.₅O₂": {"valence": -3.12, "conduction": 2.19}}, "HISS": {"Si": {"valence": 0.0, "conduction": 1.41}, "amorphous SiO₂": {"valence": -3.99, "conduction": 4.55}, "amorphous Hf₀.₅Zr₀.₅O₂": {"valence": -3.55, "conduction": 2.56}}, "TASK": {"Si": {"valence": 0.0, "conduction": 1.0}, "amorphous SiO₂": {"valence": -3.22, "conduction": 5.27}, "amorphous Hf₀.₅Zr₀.₅O₂": {"valence": -2.85, "conduction": 2.14}}, "r²SCAN": {"Si": {"valence": 0.0, "conduction": 0.76}, "amorphous SiO₂": {"valence": -2.88, "conduction": 3.48}, "amorphous Hf₀.₅Zr₀.₅O₂": {"valence": -2.64, "conduction": 1.58}}, "G₀W₀ from HSE06, in the bulk crystal, on HSE06's scale, with no like correction to the defect's levels": {"known_error": "G₀W₀'s edges aren't shown to be better than the hybrids'. It has no vertex terms or vibrations, its gap of Si is 1.41 eV, or 26% over the 1.12 measured at room temperature, and a start from r²SCAN made seven crystals' gaps 6 to 15% narrower.", "Si": {"valence": -0.55, "conduction": 0.86}}}, "lowest held charges as the Fermi level rises through the gap of Si": {"HSE06": ["0"], "HISS": ["0"], "TASK": ["0"], "r²SCAN": ["0"]}, "charge_transition_levels": [{"charges": "0/−1", "eV": {"HSE06": 2.1, "HISS": 2.45, "TASK": 1.48, "r²SCAN": 1.68}, "against Si": {"over the conduction edge": ["HSE06", "HISS", "TASK", "r²SCAN"]}, "in_HSE06": {"both_charges_can_be_the_lowest": true, "mass_weighted_distortion_angstrom_root_u": 17.6, "note": "The two charges differ in their bonds, so the distortion and any relaxation energy include that rebonding, which may have a barrier.", "from the edges of Si, eV": {"over_valence": 2.1, "under_conduction": -0.98}, "from the edges of amorphous SiO₂, eV": {"over_valence": 5.58, "under_conduction": 1.9}, "from the edges of amorphous Hf₀.₅Zr₀.₅O₂, eV": {"over_valence": 5.22, "under_conduction": 0.09}, "at the fixed atoms of charge −1": {"vertical_level_eV": 0.11, "relaxation_energy_eV": 1.99}, "eV in a cell of twice the area": 2.32}}], "charge_states": [{"charge": "0", "formation_energy_eV": {"HSE06": 2.16, "HISS": 2.18, "r²SCAN": 2.44}, "in_HSE06": {"net_spin_moment_mu_B": 0, "atoms": [{"atom": "Si290", "bonds_angstrom": {"O215": 1.583, "O164": 1.614, "O263": 1.644, "O286": 1.66}, "bond_angles_degrees": [99.9, 103.2, 106.7, 110.5, 117.3, 117.8], "iao_charge": 1.77}, {"atom": "O137", "bonds_angstrom": {"Hf126": 2.093, "Hf204": 2.149, "Zr174": 2.331}, "bond_angles_degrees": [94.9, 99.8, 159.3], "iao_charge": -0.85, "iao_charge_in_the_clean_stack": -0.81}, {"atom": "Zr148", "bonds_angstrom": {"O165": 1.954, "O188": 2.03, "O172": 2.073, "O159": 2.177, "O279": 2.205, "O146": 2.208}, "iao_charge": 1.58, "iao_charge_in_the_clean_stack": 1.63}, {"atom": "Zr174", "bonds_angstrom": {"O125": 1.871, "O193": 1.995, "O172": 2.051, "O270": 2.079, "O137": 2.331, "O279": 2.638}, "iao_charge": 1.57, "iao_charge_in_the_clean_stack": 1.64}, {"atom": "O263", "bonds_angstrom": {"Si290": 1.644, "Zr274": 2.183, "Zr144": 2.214}, "bond_angles_degrees": [102.1, 124.1, 131.0], "iao_charge": -0.86, "iao_charge_in_the_clean_stack": -0.81}, {"atom": "O215", "bonds_angstrom": {"Si290": 1.583, "Hf239": 1.913}, "bond_angles_degrees": [152.1], "iao_charge": -0.83, "iao_charge_in_the_clean_stack": -0.76}, {"atom": "Zr274", "bonds_angstrom": {"O151": 1.944, "O279": 2.028, "O273": 2.052, "O196": 2.093, "O263": 2.183}, "iao_charge": 1.62, "iao_charge_in_the_clean_stack": 1.59}, {"atom": "Hf239", "bonds_angstrom": {"O215": 1.913, "O241": 1.946, "O231": 1.989, "O256": 2.059, "O121": 2.327, "O132": 2.374}, "iao_charge": 1.58, "iao_charge_in_the_clean_stack": 1.62}], "new_bonds_angstrom": {"O121–Hf239": 2.33, "O137–Zr174": 2.33, "O164–Si290": 1.61, "O215–Si290": 1.58, "O263–Si290": 1.64, "O286–Si290": 1.66}, "broken_bonds_angstrom": {"O137–Zr148": 2.87, "Zr174–O263": 4.03, "O215–Zr274": 3.33, "Hf239–O273": 3.13}, "largest_move_of_a_host_atom_angstrom": {"within 5 Å": 1.36, "beyond": 0.55}, "included_correction_for_periodic_images_eV": 0.0, "near_atoms_angstrom": {"Si290": [0.0, 0.0, 0.0], "O215": [-1.5, 0.35, -0.37], "O164": [0.98, 0.38, -1.22], "O263": [0.15, 0.85, 1.4], "O286": [-0.01, -1.66, 0.11], "Si138": [1.52, -0.5, -2.5], "O195": [2.68, 0.99, 1.44], "O201": [0.6, -1.82, -2.67], "O273": [-2.2, -0.76, 2.33], "Zr208": [-1.43, -2.61, 1.47], "O125": [0.01, -1.94, 2.74], "Zr274": [-1.44, 1.07, 2.88], "Hf239": [-3.35, -0.1, -0.51], "Hf140": [0.16, -3.17, -1.33], "O127": [-0.71, 3.05, -1.47], "Zr144": [1.54, 2.48, 1.97], "O262": [3.03, -0.89, -2.09], "O256": [-3.37, -1.92, 0.45], "O132": [-3.31, 2.25, -0.82], "O241": [-3.33, -0.69, -2.37], "O196": [-0.34, 2.84, 3.02], "O231": [-4.37, 0.82, 0.92], "O279": [-1.23, -0.06, 4.56], "O151": [-3.18, 1.9, 3.04], "Zr174": [0.79, -1.74, 4.42], "O270": [2.69, -2.37, 3.85], "O121": [5.3, -0.76, -0.6], "O172": [1.32, 0.0, 5.36], "O193": [0.8, -3.69, 4.87], "O165": [-1.02, 2.54, 5.52], "Zr148": [-0.29, 0.91, 6.3], "O137": [-0.51, -1.96, 6.34], "O146": [1.38, 2.34, 6.53], "O188": [-2.03, 0.26, 7.11], "Hf204": [-0.04, -4.03, 6.65], "Hf126": [-2.15, -1.77, 7.63], "O159": [-0.06, 1.42, 8.4]}}, "change of HSE06's formation energy in a cell of twice the area, eV": -0.33, "higher_forms_without_the_electronic_search": {"r²SCAN": [{"eV_higher": 0.25, "net_spin_moment_mu_B": 0, "new_bonds_angstrom": {"O121–Hf239": 2.29, "O125–Si290": 1.62, "O137–Zr283": 2.22, "O164–Si290": 1.63, "Zr174–O273": 2.04, "Zr208–O215": 2.68, "O225–Zr274": 2.67, "O263–Si290": 1.66, "O286–Si290": 1.71}, "broken_bonds_angstrom": {"O125–Zr208": 3.71, "O132–Hf285": 3.33, "Zr174–O263": 3.55, "Zr174–O279": 3.34, "O212–Zr283": 3.06, "Hf239–O273": 4.45, "Hf239–O286": 3.52}}, {"eV_higher": 0.48, "net_spin_moment_mu_B": 0, "new_bonds_angstrom": {"O121–Hf239": 2.39, "O125–Si290": 1.68, "O137–Zr283": 2.24, "O164–Si290": 1.65, "Zr174–O273": 2.13, "O215–Si290": 1.81, "O225–Zr274": 2.58, "O263–Si290": 1.73, "O286–Si290": 1.78}, "broken_bonds_angstrom": {"O125–Zr208": 3.43, "O132–Hf285": 3.29, "Zr174–O263": 3.44, "Zr174–O279": 3.26, "O212–Zr283": 2.95, "Hf239–O273": 4.18, "Hf239–O286": 3.44}}, {"eV_higher": 0.84, "net_spin_moment_mu_B": 0, "new_bonds_angstrom": {"O121–Hf239": 2.33, "O125–Zr274": 2.82, "O125–Si290": 1.8, "O164–Si290": 1.65, "O215–Si290": 1.68, "O263–Si290": 1.71, "O286–Si290": 1.75}, "broken_bonds_angstrom": {"Zr174–O263": 3.75, "Hf239–O273": 3.16, "Hf239–O286": 3.55}}, {"eV_higher": 0.96, "net_spin_moment_mu_B": 0, "new_bonds_angstrom": {"O121–Hf239": 2.35, "O125–Si290": 1.62, "O164–Si290": 1.61, "Zr174–O273": 2.26, "O215–Si290": 1.67, "O286–Si290": 1.67}, "broken_bonds_angstrom": {"O132–Hf285": 3.29, "O173–Zr208": 3.34, "Zr174–O279": 3.15, "Hf239–O273": 3.98}}, {"eV_higher": 1.06, "net_spin_moment_mu_B": 0, "new_bonds_angstrom": {"O121–Hf239": 2.54, "O137–Zr174": 2.36, "O137–Zr283": 2.82, "O142–Zr144": 2.49, "O164–Si290": 1.64, "O195–Si290": 1.62, "O263–Si290": 1.67, "O286–Si290": 1.69}, "broken_bonds_angstrom": {"O137–Zr148": 2.86, "Zr144–O195": 3.57, "Zr174–O263": 3.93, "Hf239–O273": 3.19, "Hf239–O286": 3.76}}, {"eV_higher": 1.17, "net_spin_moment_mu_B": 0, "new_bonds_angstrom": {"O125–Si290": 1.64, "O164–Si290": 1.62, "O215–Si290": 1.66, "O286–Si290": 1.68}}]}}, {"charge": "−1", "formation_energy_eV": {"HSE06": 4.26, "HISS": 4.63, "r²SCAN": 4.12}, "in_HSE06": {"net_spin_moment_mu_B": 1, "atoms": [{"atom": "Si290", "bonds_angstrom": {"O164": 1.65, "O215": 1.682, "O263": 1.729, "O125": 1.76, "O286": 1.778}, "iao_charge": 1.7}, {"atom": "Zr174", "bonds_angstrom": {"O172": 2.048, "O193": 2.056, "O125": 2.097, "O270": 2.113, "O279": 2.396, "O137": 2.826}, "iao_charge": 1.45, "iao_charge_in_the_clean_stack": 1.64}, {"atom": "O132", "bonds_angstrom": {"Si271": 1.586, "Hf239": 2.047}, "bond_angles_degrees": [131.0], "iao_charge": -0.89, "iao_charge_in_the_clean_stack": -0.88}, {"atom": "Hf285", "bonds_angstrom": {"O234": 2.02, "O231": 2.042, "O183": 2.053, "O151": 2.06, "O179": 2.079, "O225": 2.118}, "iao_charge": 1.5, "iao_charge_in_the_clean_stack": 1.52}, {"atom": "O137", "bonds_angstrom": {"Hf204": 2.12, "Hf126": 2.127, "Zr283": 2.316, "Zr174": 2.826}, "bond_angles_degrees": [81.7, 91.6, 95.2, 100.4, 121.0, 167.4], "iao_charge": -0.84, "iao_charge_in_the_clean_stack": -0.81}, {"atom": "Zr148", "bonds_angstrom": {"O165": 1.971, "O188": 2.052, "O172": 2.108, "O279": 2.131, "O146": 2.198, "O159": 2.275}, "iao_charge": 1.6, "iao_charge_in_the_clean_stack": 1.63}, {"atom": "O173", "bonds_angstrom": {"Si135": 1.611, "Hf140": 1.978}, "bond_angles_degrees": [151.8], "iao_charge": -0.86, "iao_charge_in_the_clean_stack": -0.85}, {"atom": "Zr208", "bonds_angstrom": {"O273": 2.102, "O128": 2.107, "O256": 2.119, "O286": 2.157, "O277": 2.238, "O125": 2.253, "O200": 2.553}, "iao_charge": 1.59, "iao_charge_in_the_clean_stack": 1.59}], "new_bonds_angstrom": {"O121–Hf239": 2.31, "O125–Si290": 1.76, "O137–Zr174": 2.83, "O137–Zr283": 2.32, "O164–Si290": 1.65, "O215–Si290": 1.68, "O225–Zr274": 2.58, "O263–Si290": 1.73, "O286–Si290": 1.78}, "broken_bonds_angstrom": {"O132–Hf285": 3.39, "O137–Zr148": 2.84, "O173–Zr208": 3.14, "Zr174–O263": 3.57, "Hf239–O273": 3.29}, "largest_move_of_a_host_atom_angstrom": {"within 5 Å": 1.38, "beyond": 0.88}, "hirshfeld_spins": {"Zr174": 0.43, "Zr283": 0.17, "Zr208": 0.12}, "hyperfine_couplings_MHz": [{"atom": "Zr174", "isotope": "Zr-91", "isotropic": -82.5, "principal_values": [-108.0, -75.1, -64.3]}, {"atom": "Zr208", "isotope": "Zr-91", "isotropic": 18.7, "principal_values": [13.9, 19.0, 23.3]}, {"atom": "O128", "isotope": "O-17", "isotropic": -9.8, "principal_values": [-20.1, -5.1, -4.3]}, {"atom": "Zr283", "isotope": "Zr-91", "isotropic": 8.4, "principal_values": [-6.6, 13.4, 18.3]}], "localised_orbitals": [{"eV": 0.44, "spin": "up", "filling": 1.0, "share_on_the_near_atoms": 0.57, "largest_shares": {"Zr174": 0.37, "Zr283": 0.13, "Zr208": 0.08, "O128": 0.07}}], "included_correction_for_periodic_images_eV": -0.12, "near_atoms_angstrom": {"Si290": [0.14, -0.35, 0.41], "O164": [1.04, 0.03, -0.92], "O215": [-1.46, 0.19, 0.37], "O263": [0.39, 1.05, 1.39], "O286": [-0.4, -1.91, -0.26], "O125": [0.32, -1.3, 1.88], "Si138": [1.56, -0.54, -2.36], "Zr274": [-1.47, 1.09, 2.46], "Hf239": [-3.2, -0.07, -0.58], "Zr208": [-1.5, -2.57, 1.48], "O127": [-0.6, 3.03, -1.45], "O201": [0.7, -1.84, -2.81], "O195": [2.9, 1.23, 1.4], "O273": [-2.27, -0.88, 2.47], "Zr144": [1.57, 2.57, 1.98], "Hf140": [0.03, -3.26, -1.61], "O132": [-2.89, 1.79, -1.38], "Si271": [-2.08, 3.04, -0.82], "O225": [-2.12, 3.03, 0.88], "O256": [-3.24, -2.03, 0.39], "O262": [3.14, -0.86, -2.13], "Zr174": [0.83, -1.45, 3.91], "O279": [-0.94, 0.12, 4.27], "O231": [-4.26, 1.05, 0.71], "O277": [-0.03, -4.25, 1.32], "O173": [-1.8, -3.96, -1.32], "O151": [-3.16, 1.89, 3.15], "O270": [2.75, -2.3, 3.65], "O128": [-2.25, -3.29, 3.31], "Hf285": [-4.1, 2.87, 1.61], "Zr283": [-2.53, -1.53, 4.36], "O172": [1.35, -0.11, 5.37], "O200": [-2.51, -4.88, 1.11], "Si135": [-2.86, -4.89, -0.55], "O193": [0.71, -3.36, 4.65], "O179": [5.24, 1.88, 2.58], "Zr148": [-0.33, 0.89, 6.16], "O165": [-1.05, 2.64, 5.62], "O137": [-0.97, -1.87, 6.04], "O183": [5.31, 3.66, 0.42], "O234": [-4.65, 4.44, 2.75], "O146": [1.33, 2.28, 6.51], "O188": [-2.11, 0.27, 6.97], "Hf204": [-0.18, -3.8, 6.41], "Hf126": [-2.38, -1.73, 7.63], "O159": [-0.12, 1.35, 8.38]}}, "change of HSE06's formation energy in a cell of twice the area, eV": -0.11, "higher_forms_without_the_electronic_search": {"r²SCAN": [{"eV_higher": 0.26, "net_spin_moment_mu_B": 1, "new_bonds_angstrom": {"O121–Hf239": 2.41, "O125–Si290": 1.64, "O164–Si290": 1.61, "O215–Si290": 1.64, "O225–Zr274": 2.65, "O286–Si290": 1.66}, "broken_bonds_angstrom": {"O132–Hf285": 3.34, "O173–Zr208": 3.34, "Hf239–O273": 3.0}}]}}], "to_add_to_HSE06's_formation_energies_eV": {"with Si from amorphous SiO₂ that is in equilibrium with the element O": 8.58}, "charges_tried_and_not_held": {"HSE06": {"−2": "an electron lay in the stack's own empty states, wholly or in part"}, "r²SCAN": {"−2": "an electron lay in the stack's own empty states, wholly or in part"}}, "agreement_of_the_functionals": {"formation_energies_of_one_sign": "2 of 2"}, "run_times": ["r²SCAN relaxation in our DFT code (289 atoms): 153 s on 16 vCPUs (AMD EPYC).", "search of the defect's forms with the learned potential PET-MAD, 2 runs (289 atoms): 642 to 699 s each on 16 vCPUs (AMD EPYC, Intel Xeon).", "r²SCAN single point with a search for lower states in our DFT code (289 atoms): 189 s on 32 vCPUs (AMD EPYC).", "r²SCAN rough single points on the proposed forms in our DFT code, 9 runs (289 atoms): 77 to 330 s each on 16 vCPUs (AMD EPYC 9755, Intel Xeon 6975P-C).", "r²SCAN relaxation in our DFT code, 19 runs (289 atoms): 17 to 51 s each on one H100.", "relaxations with a learned potential, and not DFT, 4 runs (289 atoms): 12 to 22 s each on one shared H100.", "r²SCAN single point with a search for lower states in our DFT code, 2 runs (289 atoms): 19 to 30 s each on one H100.", "HSE06 relaxation in our DFT code (289 atoms): 484 s on 32 vCPUs (AMD EPYC).", "HSE06 single point with a search for lower states in our DFT code (289 atoms): 1,316 s on 32 vCPUs (AMD EPYC).", "HSE06 relaxation in our DFT code, 5 runs (289 to 578 atoms): 36 to 211 s each on one H100.", "HSE06 single point with a search for lower states in our DFT code, 3 runs (289 atoms): 68 to 234 s each on one H100.", "HISS single point with a search for lower states in our DFT code, 2 runs (289 atoms): 91 to 97 s each on one H100.", "HISS single point with a search for lower states in our DFT code (289 atoms): 1,552 s on 32 vCPUs (AMD EPYC).", "TASK single point with a search for lower states in our DFT code, 2 runs (289 atoms): 20 to 25 s each on one H100.", "TASK single point with a search for lower states in our DFT code (289 atoms): 173 s on 32 vCPUs (AMD EPYC).", "HSE06 relaxation in our DFT code (578 atoms): 70 s on one H200."]}